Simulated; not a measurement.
{"formula": "Sc3RhO", "space_group": "Cmcm", "property": "electric field gradients and quadrupole couplings", "method": {"name": "r²SCAN", "program": "dft", "known_error": "In our tests on 74 crystals, 83 quadrupole couplings of various elements lay typically 10% from the measured ones, and within 25% four times in five, though small ones can be far off."}, "notes": ["The gradients are for atoms at rest. Vzz is the tensor's principal value of largest size. A coupling is the size of eQVzz/h, for the isotope's tabulated quadrupole moment Q (Stone, IAEA, INDC(NDS)-0833, 2021). A site's number counts its element's sites in the structure's order."], "caution": "Some of these results are doubtful; see the notes after them.", "values": {"sites": {"Sc1": {"Vzz_1e21_V_per_m2": 1.94, "asymmetry": 0.99, "isotope": "45Sc", "quadrupole_coupling_size_MHz": 10.3, "highest_NQR_line_MHz": 1.98}, "Sc2": {"Vzz_1e21_V_per_m2": -1.22, "asymmetry": 0.23, "Vzz_axis": "at 56° to its shortest bond (to O)", "isotope": "45Sc", "quadrupole_coupling_size_MHz": 6.51, "highest_NQR_line_MHz": 1.39}, "Rh": {"Vzz_1e21_V_per_m2": -4.83, "asymmetry": 0.99}, "O": {"Vzz_1e21_V_per_m2": 1.68, "asymmetry": 0.29, "isotope": "17O", "quadrupole_coupling_size_MHz": 1.04, "highest_NQR_line_MHz": 0.307}}}, "structure": {"cell": {"a": 3.283, "b": 11.553, "c": 8.472}, "sites": [["Sc", "4c", 0, 0.0541, 0.25], ["Sc", "8f", 0, 0.3682, 0.061], ["Rh", "4c", 0, 0.7412, 0.25], ["O", "4a", 0, 0, 0]], "relaxed_in": "r²SCAN", "starting_structure": "a calculated one from the Alexandria database"}, "ground_state": {"method": "r²SCAN", "program": "dft", "energy_above_hull_meV_per_atom": 24, "magnetic_order": "none"}, "notes_on_the_results": {"notes": ["At Rh and O, a coarser mesh of k-points may change the gradient by up to a quarter, or by 0.04 × 10²¹ V/m² where it is small.", "Where the asymmetry is near 1, Vzz's sign and axis say little."]}, "run_times": {"this_property": ["r²SCAN single point with electric field gradients, 2 runs (10 atoms): 11 s (1,176 k-points) and 18 s (2,430 k-points) on 16 vCPUs (AMD EPYC)."]}}